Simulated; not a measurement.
{"formula": "CsRb2PuF6", "space_group": "P2_1/c", "property": "electric field gradients and quadrupole couplings", "method": {"name": "r²SCAN+U (U = 1 eV on Pu)", "program": "dft", "known_error": "In our tests on 74 crystals, none a known magnet or with a U, 83 quadrupole couplings lay typically 10% from the measured ones, but small ones can be far off, and in four salts with nearly degenerate d orbitals Fe's Mössbauer splittings were mostly 1.6 to 3 times too large."}, "notes": ["The gradients are for atoms at rest. Vzz is the tensor's principal value of largest size. A coupling is the size of eQVzz/h, for the isotope's tabulated quadrupole moment Q (Stone, IAEA, INDC(NDS)-0833, 2021). A site's number counts its element's sites in the structure's order.", "Spin–orbit coupling is left out, which can move the gradients at and beside Pu. In our tests it moved some heavy elements' by next to nothing, and Bi's in Bi₂Se₃ by over half.", "The gradients are those of the magnetic state, whose order, uneven filling of the orbitals or slight distortion can give a site a gradient or an asymmetry that the structure's symmetry forbids. Where it makes a site's atoms differ, the largest is given. An NQR line leaves out the hyperfine field of that order, which would split it.", "The remaining notes are on the crystal's structure and ground state.", "With spin–orbit coupling a gap in r²SCAN+U is usually too narrow, so it needn't be nearer the real one than the gap without.", "r²SCAN+U can choose the wrong magnetic order, or give one to a crystal that really has none."], "caution": "Some of these results are doubtful; see the notes after them.", "values": {"sites": {"Cs": {"Vzz_1e21_V_per_m2": -10.1, "asymmetry": 0.17, "isotope": "133Cs", "quadrupole_coupling_size_MHz": 0.84, "highest_NQR_line_MHz": 0.179}, "Rb": {"Vzz_1e21_V_per_m2": -3.85, "asymmetry": 0.96, "Vzz_axis": "at 46° to its shortest bond (to F)", "isotope": "87Rb", "quadrupole_coupling_size_MHz": 12.4, "highest_NQR_line_MHz": 7.12}, "Pu": {"Vzz_1e21_V_per_m2": null}, "F1": {"Vzz_1e21_V_per_m2": 1.16, "asymmetry": 0.85}, "F2": {"Vzz_1e21_V_per_m2": 0.69, "asymmetry": 0.91}, "F3": {"Vzz_1e21_V_per_m2": 1.44, "asymmetry": 0.12}}}, "structure": {"cell": {"a": 6.803, "b": 7.15, "c": 11.487, "beta": 124.01}, "sites": [["Cs", "2a", 0, 0, 0], ["Rb", "4e", 0.2165, 0.0422, 0.7299], ["Pu", "2d", 0.5, 0, 0.5], ["F", "4e", 0.1833, 0.1558, 0.4706], ["F", "4e", 0.2329, 0.748, 0.8969], ["F", "4e", 0.4187, 0.1007, 0.2888]], "relaxed_in": "r²SCAN+U (U = 1 eV on Pu)", "starting_structure": "a calculated one from the Alexandria database"}, "ground_state": {"method": "r²SCAN+U", "program": "dft", "energy_above_hull_meV_per_atom": 34, "magnetic_order": "ferromagnetic", "kind_of_order_is_decided_in_this_method": false}, "notes_on_the_results": {"notes": ["In 10²¹ V/m², Vzz comes out as +20.5 (asymmetry 0.65) at Pu. That isn't given as a value, since the f shell may be partly filled, and this calculation can't be relied on for which of its orbitals are filled.", "Where the asymmetry is near 1, Vzz's sign and axis say little.", "The remaining notes are on the crystal's structure and ground state.", "The ground state's moments on plutonium are the spins alone, without the orbital moments that spin–orbit coupling brings. The real moments on plutonium, and their order, may be quite different, or they may vanish.", "The magnetic order is undecided, since the lowest states are too close to rank with confidence.", "The gap depends on the order: in r²SCAN+U and on the same k-points, another state, with opposed spins and no net moment, has a gap that is 0.06 eV wider.", "The electrons with a U may settle in several states, and this is the lowest that a search found in this cell."]}, "run_times": {"this_property": ["r²SCAN+U single point with electric field gradients (20 atoms, 96 k-points, spin-polarised): 90 s on 16 vCPUs (Intel Xeon)."]}}